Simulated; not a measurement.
{"formula": "RbF", "space_group": "Fm-3m", "property": "Seebeck coefficient against doping and temperature", "of": {"carriers": "electrons"}, "method": {"name": "Boltzmann equation at a constant relaxation time, on r²SCAN's bands with spin–orbit coupling", "program": "The DFT code and BoltzTraP2 26.3.1", "known_error": "In our only tests with gaps over 1 eV in r²SCAN, on three oxides and TiCoSb, whose gaps reach 2.2 eV, it fell short of all 14 measured coefficients, typically by a third."}, "notes": ["BoltzTraP2 interpolated the bands from 179 k-points that symmetry leaves distinct, and misses further points near the edges by about 1 meV.", "Each mass is that of one parabolic band with as many electrons and the same conductivity or Seebeck coefficient.", "While one sign of carrier conducts, the coefficient depends on how the relaxation time changes with energy, and not on its length. The second set of values has scattering in proportion to the density of states, which in doped crystals missed measurements by more, nearly always falling short, and sometimes had the wrong sign.", "The highest power factor is sought among the dopings of 10¹⁷ to 10²¹ per cm³ that give the coefficient the carriers' own sign, and leave the Fermi level within 0.5 eV of the gap.", "Doping only moves the Fermi level in the static crystal's bands, which is crude at 10²¹ per cm³. Phonon drag and polarons are left out, and whether the crystal can be so doped or so heated isn't calculated.", "The remaining notes are on the crystal's structure and ground state.", "The gap of a halide in r²SCAN is typically 25 to 35% too narrow, by our tests."], "caution": "Some of these results are doubtful; see the notes after them.", "structure": {"cell": {"a": 5.635}, "sites": [["Rb", "4a", 0, 0, 0], ["F", "4b", 0.5, 0.5, 0.5]], "relaxed_in": "r²SCAN", "starting_structure": "a measured one from the Crystallography Open Database"}, "values": {"net_doping_per_cm3": [1e+18, 1e+19, 1e+20, 1e+21], "seebeck_coefficient_microvolt_per_K": {"300 K": [-399, -209, -66, null], "600 K": [-489, -294, -120, null], "900 K": [-542, -345, -162, null]}, "seebeck_coefficient_with_scattering_by_density_of_states_microvolt_per_K": {"300 K": [-350, -167, -43, null], "600 K": [-441, -248, -86, null], "900 K": [-494, -298, -121, null]}, "conductivity_over_relaxation_time_1e18_per_ohm_m_s": {"300 K": [0.058, 0.58, 5.6, null], "600 K": [0.057, 0.57, 5.6, null], "900 K": [0.056, 0.56, 5.5, null]}, "fermi_level_above_the_conduction_band_bottom_eV": {"300 K": [-0.05, 0.02, 0.16, null], "600 K": [-0.16, -0.04, 0.14, null], "900 K": [-0.29, -0.11, 0.12, null]}, "conductivity_mass_in_electron_masses": {"300 K": [0.49, 0.49, 0.5, null], "600 K": [0.49, 0.5, 0.51, null], "900 K": [0.5, 0.51, 0.52, null]}, "seebeck_mass_in_electron_masses": {"300 K": [0.48, 0.48, 0.49, null], "600 K": [0.48, 0.48, 0.49, null], "900 K": [0.49, 0.49, 0.49, null]}, "highest_power_factor_over_relaxation_time_1e10_W_per_m_K2_s": {"300 K": 2.9, "600 K": 8.1, "900 K": 15}, "doping_at_that_power_factor_per_cm3": {"300 K": 3e+19, "600 K": 8e+19, "900 K": 2e+20}, "seebeck_coefficient_at_that_power_factor_microvolt_per_K": {"300 K": -129, "600 K": -132, "900 K": -133}, "gap_of_these_bands_eV": 6.37}, "ground_state": {"method": "r²SCAN", "program": "dft", "energy_above_hull_meV_per_atom": 0, "magnetic_order": "none"}, "notes_on_the_results": {"notes": ["The bands have a gap of 6.37 eV, against a gap of 6.37 eV without spin–orbit coupling.", "Within 0.3 eV of their bottom, the conduction bands have minima at Γ (one valley).", "A null Seebeck coefficient at one doping is where the Fermi level would lie over 0.5 eV beyond the gap, which wasn't calculated."]}, "run_times": {"this_property": ["r²SCAN+SOC single point with band energies, 3 runs (2 atoms, 6×6×6 k-mesh): from 4 s (bands at 8 k-points) to 8 s (bands at 166 k-points) on 4 vCPUs (AMD EPYC), summing to 18 s.", "BoltzTraP2, band interpolation and Boltzmann transport (2 atoms, 4 bands, 179 irreducible k-points): 9 s on 4 vCPUs (AMD EPYC).", "BoltzTraP2, band interpolation and search for valleys (2 atoms, 4 bands, 179 irreducible k-points): 5 s on 4 vCPUs (AMD EPYC).", "Together these used 2.1 vCPU-minutes."]}}